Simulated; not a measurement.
{"formula": "CaBi2HfO6", "space_group": "R3", "property": "Seebeck coefficient against doping and temperature", "of": {"carriers": "electrons"}, "method": {"name": "Boltzmann equation at a constant relaxation time, on HSE06's bands with spin–orbit coupling, as our own script fitted them to its levels and r²SCAN's", "program": "The DFT code and BoltzTraP2 26.3.1", "known_error": "In our only tests with gaps over 1 eV in r²SCAN, on three oxides and TiCoSb, whose gaps reach 2.2 eV, it fell short of all 14 measured coefficients, typically by a third."}, "notes": ["BoltzTraP2 interpolated the bands from 197 k-points that symmetry leaves distinct, and misses further points near the edges by about 1 meV.", "Each mass is that of one parabolic band with as many electrons and the same conductivity or Seebeck coefficient.", "The values without an axis are for grains of all orientations side by side.", "While one sign of carrier conducts, the coefficient depends on how the relaxation time changes with energy, and not on its length. The second set of values has scattering in proportion to the density of states, which in doped crystals missed measurements by more, nearly always falling short, and sometimes had the wrong sign.", "The highest power factor is sought among the dopings of 10¹⁷ to 10²¹ per cm³ that give the coefficient the carriers' own sign, and leave the Fermi level within 0.5 eV of the gap.", "Doping only moves the Fermi level in the static crystal's bands, which is crude at 10²¹ per cm³. Phonon drag and polarons are left out, and whether the crystal can be so doped or so heated isn't calculated.", "The remaining notes are on the crystal's structure and ground state.", "With spin–orbit coupling a gap in r²SCAN is usually too narrow, so it needn't be nearer the real one than the gap without."], "structure": {"cell": {"a": 5.913, "c": 14.847}, "sites": [["Ca", "3a", 0, 0, 0], ["Bi", "3a", 0, 0, 0.2172], ["Bi", "3a", 0, 0, 0.7148], ["Hf", "3a", 0, 0, 0.5053], ["O", "9b", 0.0123, 0.4195, 0.78], ["O", "9b", 0.0284, 0.7519, 0.6079]], "relaxed_in": "r²SCAN", "starting_structure": "a calculated one from the Alexandria database"}, "values": {"net_doping_per_cm3": [1e+18, 1e+19, 1e+20, 1e+21], "seebeck_coefficient_microvolt_per_K": {"300 K": [-570, -373, -183, -49], "600 K": [-655, -457, -262, -92], "900 K": [-705, -506, -310, -126]}, "seebeck_coefficient_with_scattering_by_density_of_states_microvolt_per_K": {"300 K": [-518, -321, -136, -4], "600 K": [-598, -400, -205, -34], "900 K": [-648, -449, -253, -70]}, "seebeck_coefficient_by_axis_microvolt_per_K": {"a": {"300 K": [-572, -375, -185, -53], "600 K": [-659, -461, -266, -98], "900 K": [-710, -512, -316, -133]}, "c": {"300 K": [-566, -368, -180, -39], "600 K": [-646, -448, -253, -75], "900 K": [-690, -492, -294, -106]}}, "conductivity_over_relaxation_time_1e18_per_ohm_m_s": {"300 K": [0.03, 0.3, 2.9, 20], "600 K": [0.024, 0.24, 2.3, 17], "900 K": [0.018, 0.18, 1.8, 14]}, "conductivity_over_relaxation_time_by_axis_1e18_per_ohm_m_s": {"a": {"300 K": [0.031, 0.31, 3.0, 21], "600 K": [0.025, 0.25, 2.5, 18], "900 K": [0.02, 0.2, 1.9, 15]}, "c": {"300 K": [0.028, 0.28, 2.6, 17], "600 K": [0.021, 0.21, 2.0, 14], "900 K": [0.015, 0.15, 1.5, 11]}}, "fermi_level_above_the_conduction_band_bottom_eV": {"300 K": [-0.11, -0.05, 0.02, 0.16], "600 K": [-0.28, -0.16, -0.03, 0.14], "900 K": [-0.47, -0.29, -0.11, 0.11]}, "conductivity_mass_in_electron_masses": {"300 K": [0.94, 0.94, 0.97, 1.4], "600 K": [1.2, 1.2, 1.2, 1.7], "900 K": [1.5, 1.5, 1.6, 2.0]}, "seebeck_mass_in_electron_masses": {"300 K": [1.8, 1.8, 1.8, 1.6], "600 K": [1.8, 1.8, 1.7, 1.6], "900 K": [1.7, 1.7, 1.7, 1.6]}, "highest_power_factor_over_relaxation_time_1e10_W_per_m_K2_s": {"300 K": 10, "600 K": 20, "900 K": 25}, "doping_at_that_power_factor_per_cm3": {"300 K": 1e+20, "600 K": 3e+20, "900 K": 5e+20}, "seebeck_coefficient_at_that_power_factor_microvolt_per_K": {"300 K": -155, "600 K": -171, "900 K": -181}, "gap_of_these_bands_eV": 3.69}, "ground_state": {"method": "r²SCAN", "program": "dft", "energy_above_hull_meV_per_atom": 54, "magnetic_order": "none"}, "notes_on_the_results": {"notes": ["The bands are r²SCAN's, corrected by a fit to HSE06's own levels at 40 k-points. Near the edges the fit misses a point that is left out of it by about 4 meV, on average.", "The bands have a gap of 3.69 eV, against a gap of 3.03 eV in r²SCAN with spin–orbit coupling.", "Within 0.3 eV of their bottom, the conduction bands have minima at a point near k = (0.14, 0.38, 1.05) (6 valleys, in one spin–orbit branch). Here k is in the reciprocal axes of the conventional cell. Valleys with a barrier of under 15 meV between them count as one. Where the coupling parts the spins, a valley that is named for a point may lie beside it.", "The remaining notes are on the crystal's structure and ground state.", "Without spin–orbit coupling, a wide gap in r²SCAN of an oxide of Bi is typically within about 10% of the measured edge of absorption."]}, "run_times": {"this_property": ["r²SCAN+SOC single point with band energies, 6 runs (10 atoms, 4×4×4 k-mesh): from 6 s (bands at 6 k-points) to 23 s (bands at 80 k-points) on 16 vCPUs (AMD EPYC), summing to 80 s.", "Gaussian-process model of a hybrid's correction to the bands, 3 runs: 1 to 2 s each on 4 vCPUs (AMD EPYC), summing to 5 s.", "HSE06+SOC single point with band energies, 2 runs (10 atoms, 3×3×3 k-mesh, light settings): 1.8 min (bands at 15 k-points) and 2.1 min (bands at 19 k-points) on 16 vCPUs (AMD EPYC).", "BoltzTraP2, band interpolation and Boltzmann transport (10 atoms, 10 bands, 197 irreducible k-points): 6 s on 4 vCPUs (AMD EPYC).", "BoltzTraP2, band interpolation and search for valleys (10 atoms, 10 bands, 197 irreducible k-points): 4 s on 4 vCPUs (AMD EPYC).", "Together these used 86 vCPU-minutes."]}}